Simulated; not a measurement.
{"formula": "W4Al17", "space_group": "C2/c", "property": "electric field gradients and quadrupole couplings", "method": {"name": "r²SCAN", "program": "dft", "known_error": "In our tests on 74 crystals, 83 quadrupole couplings of various elements lay typically 10% from the measured ones, and within 25% four times in five, though small ones can be far off."}, "notes": ["The gradients are for atoms at rest. Vzz is the tensor's principal value of largest size. A coupling is the size of eQVzz/h, for the isotope's tabulated quadrupole moment Q (Stone, IAEA, INDC(NDS)-0833, 2021). A site's number counts its element's sites in the structure's order.", "Spin–orbit coupling is left out, which can move the gradients at and beside W. In our tests it moved some heavy elements' by next to nothing, and Bi's in Bi₂Se₃ by over half.", "We haven't compared a gradient at W1 and W2 with measurement, so the known error doesn't cover it."], "caution": "Some of these results are doubtful; see the notes after them.", "structure": {"cell": {"a": 9.144, "b": 4.892, "c": 28.691, "beta": 96.59}, "sites": [["W", "8f", 0.1135, 0.1419, 0.4594], ["W", "8f", 0.2048, 0.3433, 0.8204], ["Al", "4e", 0, 0.8146, 0.25], ["Al", "8f", 0.0311, 0.3275, 0.2009], ["Al", "8f", 0.0599, 0.1715, 0.6556], ["Al", "8f", 0.0966, 0.317, 0.1058], ["Al", "8f", 0.1268, 0.3613, 0.0068], ["Al", "8f", 0.124, 0.1639, 0.5546], ["Al", "8f", 0.1343, 0.3462, 0.914], ["Al", "8f", 0.1831, 0.1619, 0.3695], ["Al", "8f", 0.2273, 0.1577, 0.2729]], "relaxed_in": "r²SCAN", "starting_structure": "a guess, made by putting other elements into another crystal's structure, and relaxing or resizing it with learned potentials"}, "values": {"sites": {"W1": {"Vzz_1e21_V_per_m2": -12.9, "asymmetry": 0.4}, "W2": {"Vzz_1e21_V_per_m2": 11.7, "asymmetry": 0.34}, "Al1": {"Vzz_1e21_V_per_m2": -3.83, "asymmetry": 0.53, "Vzz_axis": "at 48° to its shortest bond (to Al)", "isotope": "27Al", "quadrupole_coupling_size_MHz": 13.6, "highest_NQR_line_MHz": 3.88}, "Al2": {"Vzz_1e21_V_per_m2": -3.91, "asymmetry": 0.43, "Vzz_axis": "at 16° to its shortest bond (to W)", "isotope": "27Al", "quadrupole_coupling_size_MHz": 13.9, "highest_NQR_line_MHz": 4.03}, "Al3": {"Vzz_1e21_V_per_m2": -3.89, "asymmetry": 0.7, "Vzz_axis": "at 48° to its shortest bond (to Al)", "isotope": "27Al", "quadrupole_coupling_size_MHz": 13.8, "highest_NQR_line_MHz": 3.84}, "Al4": {"Vzz_1e21_V_per_m2": -3.83, "asymmetry": 0.73, "Vzz_axis": "at 15° to its shortest bond (to W)", "isotope": "27Al", "quadrupole_coupling_size_MHz": 13.6, "highest_NQR_line_MHz": 3.75}, "Al5": {"Vzz_1e21_V_per_m2": 2.02, "asymmetry": 0.88, "Vzz_axis": "at 87° to its shortest bond (to Al)", "isotope": "27Al", "quadrupole_coupling_size_MHz": 7.18, "highest_NQR_line_MHz": 1.94}, "Al6": {"Vzz_1e21_V_per_m2": -3.98, "asymmetry": 0.73, "Vzz_axis": "towards a neighbouring W", "isotope": "27Al", "quadrupole_coupling_size_MHz": 14.1, "highest_NQR_line_MHz": 3.9}, "Al7": {"Vzz_1e21_V_per_m2": 2.4, "asymmetry": 0.19, "Vzz_axis": "at 38° to its shortest bond (to Al)", "isotope": "27Al", "quadrupole_coupling_size_MHz": 8.52, "highest_NQR_line_MHz": 2.54}, "Al8": {"Vzz_1e21_V_per_m2": 2.06, "asymmetry": 0.66, "Vzz_axis": "at 38° to its shortest bond (to Al)", "isotope": "27Al", "quadrupole_coupling_size_MHz": 7.3, "highest_NQR_line_MHz": 2.04}, "Al9": {"Vzz_1e21_V_per_m2": 1.86, "asymmetry": 0.01, "Vzz_axis": "at 38° to its shortest bond (to Al)", "isotope": "27Al", "quadrupole_coupling_size_MHz": 6.58, "highest_NQR_line_MHz": 1.97}}}, "ground_state": {"method": "r²SCAN", "program": "dft", "energy_above_hull_meV_per_atom": 8, "magnetic_order": "none"}, "notes_on_the_results": {"notes": ["By Löwdin's projections, Al2's p orbital along the axis of Vzz holds 0.83 electrons, and the two across it 0.64 each on average; Al3's p orbital along the axis of Vzz holds 0.83 electrons, and the two across it 0.64 each on average; Al6's p orbital along the axis of Vzz holds 0.81 electrons, and the two across it 0.63 each on average. These counts move charge from anions to cations, so they compare only between sites with like neighbours, and to about 0.03 electron. In our tests an imbalance of under 0.2 electron followed the gradient poorly.", "At W1 and W2, a coarser mesh of k-points may change the gradient by up to a quarter, or by 0.04 × 10²¹ V/m² where it is small.", "Where the asymmetry is near 1, Vzz's sign and axis say little."]}, "run_times": {"this_property": ["r²SCAN single point with electric field gradients, 2 runs (42 atoms): 18 s (96 k-points) and 29 s (192 k-points) on 16 vCPUs (AMD EPYC).", "r²SCAN single point (42 atoms, 160 k-points): 38 s on 16 vCPUs (AMD EPYC).", "Together these used 23 vCPU-minutes."]}}